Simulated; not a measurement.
{"property": "cleavage", "host": "Pb", "host_structure": "fcc", "plane": "(1 1 1)", "series": ["The cleavage of fcc Pb", "The cleavage of fcc crystals on (1 1 1)"], "definition": "The work of separation is the energy to part the crystal at a cut, per unit area, and so is the sum of the two new faces' energies. The rigid one moves the two sides apart with no atom relaxed, and the traction is its slope with the opening. The cut is the one with the lowest relaxed work that was found in the plane's own cell, and the lowest work also counts any wider cell that was searched. Griffith's toughness is the stress intensity at which a sharp mode-I crack on this plane releases the lowest work, by anisotropic elasticity in plane strain. It is given as a range over the directions of the crack's front. It leaves out lattice trapping and plastic flow, so a ductile metal's real toughness is far higher. The z axis is the plane's normal, so a slab's upper face is (1 1 1).", "method": "r²SCAN in VASP 6.6.1 (a patched build), on 6 atoms that are 17.3 Å thick, in a cell of 3.53 × 3.53 Å at 60°, with about 12.5 Å of vacuum once they're apart. The learned potential PET-MAD ranked 1 cut of the plane's own cell, and searched the lowest for other forms, in 32 relaxations from shakes and bursts of heat. It searched 1 doubled cell and the 2×2 one likewise, for reconstructions and stepped cuts, in 177 more. r²SCAN then relaxed the starts that are listed, and every value and structure here is DFT's. No atom was added or removed, and a reconstruction of a longer period would be missed. Proposed forms in which a layer peels off, or a whole dense plane of a clean face slides onto other sites, were left out, since in a metastable crystal they begin another phase. The slab's middle, with 2 of its atoms, was held as in the crystal. The rest was relaxed on 169 k-points, and the energy is on 484 k-points, with Methfessel–Paxton smearing of 0.4 eV and, where its faces differ, a dipole correction. A relaxation had that only if the slab has a gap and its two vacuum levels differ by over 1 eV. The closed cell has the same points in the plane, and its cut was opened by lengthening its third vector, with fewer points along that as it opens, which can move the curve's tail by up to 3% of the work. All values are from plane waves to 600 eV and the PAW dataset Pb_d_GW. Stresses were corrected for the basis's Pulay stress. The clean cells were run without spin. PBEsol, RPBE and r²SCAN+rVV10 repeated the key energies, and the traction at r²SCAN's peak, as single points on its structures, strained to their own lattices, but for r²SCAN+rVV10, which is on r²SCAN's. The other functionals had the starting moments of r²SCAN's magnetic states, and tried no others. Bader's charges are from critic2. Neighbours are listed out to 4.31 Å, or to 1.22 times the nearest one's distance if that is more, and gaps are those on the k-mesh. There is no spin–orbit coupling, zero-point motion or temperature.", "known_errors": "The main method missed its check against published measurements, most of them taken from abstracts or at second hand: Griffith's toughness was off by 64% (1.3 MPa√m) at the median of 12 measured planes of metallic crystals, and too low in 9, as plastic flow adds to the real one, and the order was right in 60% of the pairs whose measurements differ by over 30%. The plane of lowest toughness was one that is seen to cleave most readily in 36 of 47 crystals. In a sample of planes, a finer k-mesh or a thicker slab moved the work by under 1%, but by 3% where a face reconstructs deeply. Single points in a second code, our DFT code, on the same structures gave most works within 2%, and all within about 4%. With dispersion a slab still attracts its images: twice the vacuum raised such functionals' works by up to 0.013 J/m², which is 3% of a layered crystal's. A harder search of the wider cells was then added wherever a wider form competes, except in metallic elements, but such a plane may have a still lower one. The traction is that of the cut of the lowest rigid work, and on the learned potential another cut's peak is over 10% lower in 4% of planes.", "rigid_work_of_separation_J_per_m2": {"r2SCAN": 0.662, "PBEsol": 0.782, "RPBE": 0.42, "r2SCAN+rVV10": 0.975}, "relaxed_work_of_separation_J_per_m2": {"r2SCAN": 0.588, "PBEsol": 0.741, "RPBE": 0.365, "r2SCAN+rVV10": 0.9}, "agreement_on_the_lowest_work": "The methods span 0.535 J/m², or 82% of their mean size.", "peak_traction_GPa": {"r2SCAN": 3.95, "PBEsol": 5.01, "RPBE": 3.21, "r2SCAN+rVV10": 4.83}, "agreement_on_the_traction": "The methods span 1.8 GPa, or 42% of their mean size.", "opening_at_the_peak_r2SCAN_ang": 0.65, "Griffith_toughness_r2SCAN_MPa_sqrt_m": [0.146, 0.151], "stiffness_along_the_normal_r2SCAN_GPa": 67, "cut": {"bonds_broken_in_the_cell": "3 Pb–Pb of 3.53 Å", "outermost_atoms": "1 Pb on both faces", "gap_between_its_atomic_planes_ang": 2.88, "bonds_broken_per_nm2": 27.8, "rigid_work_per_broken_bond_r2SCAN_eV": 0.15}, "perfect_crystal_r2SCAN": {"space_group": "Fm-3m (225)", "conventional_cell_to_which_the_indices_refer": {"a_ang": 4.995}, "atoms": [{"element": "Pb", "neighbours_ang": "12 Pb at 3.532", "bader_charge_e": 0.0}]}, "rigid_opening_r2SCAN": {"columns": ["opening_ang", "energy_J_per_m2", "traction_GPa"], "rows": ["0 | 0.0 | 0.08", "0.15 | 0.019 | 2.1", "0.3 | 0.054 | 3.05", "0.45 | 0.104 | 3.66", "0.6 | 0.162 | 3.91", "0.65 | 0.182 | 3.95", "0.8 | 0.242 | 3.81", "1.05 | 0.333 | 3.28", "1.4 | 0.435 | 2.46", "1.9 | 0.532 | 1.52", "2.6 | 0.605 | 0.73", "3.6 | 0.648 | 0.22", "apart | 0.662 | –"]}, "starts_on_the_coarser_mesh_r2SCAN": [{"start": "the rigid cut", "work_J_per_m2": 0.59, "ended": "as the one given"}, {"start": "a shake of the best", "work_J_per_m2": 0.59}], "relaxed_slab_r2SCAN": {"work_function_eV": 3.9, "outermost_atoms_of_either_face": [{"element": "Pb", "depth_ang": 0.0, "moved_outwards_ang": -0.06, "moved_sideways_ang": 0.0, "neighbours_ang": "3 Pb at 3.407, 6 Pb at 3.532", "bader_charge_e": 0.0}], "structure": {"cell_ang": [[3.532, 0.0, 0.0], [1.766, 3.059, 0.0], [0.0, 0.0, 26.9]], "atoms_ang": ["Pb 1.766 1.020 6.309", "Pb 3.532 2.039 9.039", "Pb 5.298 3.059 12.018", "Pb 7.064 4.078 14.902", "Pb 8.830 5.098 17.881", "Pb 10.596 6.118 20.610"]}}, "run_times": ["r²SCAN relaxation of the crystal, in VASP (1 atoms): 318 s on 16 vCPUs (AMD EPYC).", "a search of cuts and their faces on the learned potential PET-MAD (6 atoms): 62 s on 16 vCPUs (AMD EPYC).", "r²SCAN relaxation of a slab, in VASP (6 atoms): 533 s on 16 vCPUs (Intel Xeon).", "r²SCAN relaxation of a slab, from a shake, in VASP (6 atoms): 894 s on 16 vCPUs (AMD EPYC).", "r²SCAN single point of the closed cell, in VASP (6 atoms): 447 s on 16 vCPUs (AMD EPYC).", "r²SCAN single point of a slab, in VASP, 2 runs (6 atoms): 244 to 341 s each on 16 vCPUs (AMD EPYC).", "r²SCAN single point of a partly opened cut, in VASP, 11 runs (6 atoms): 419 to 769 s each on 16 vCPUs (AMD EPYC, Intel Xeon).", "PBEsol relaxation of the crystal, in VASP (1 atoms): 59 s on 16 vCPUs (Intel Xeon).", "PBEsol single point of the closed cell, in VASP (6 atoms): 236 s on 16 vCPUs (AMD EPYC).", "PBEsol single point of a slab, in VASP, 2 runs (6 atoms): 140 to 227 s each on 16 vCPUs (AMD EPYC, Intel Xeon).", "PBEsol single point of a partly opened cut, in VASP (6 atoms): 276 s on 16 vCPUs (AMD EPYC).", "RPBE relaxation of the crystal, in VASP (1 atoms): 48 s on 16 vCPUs (AMD EPYC).", "RPBE single point of the closed cell, in VASP (6 atoms): 244 s on 16 vCPUs (Intel Xeon).", "RPBE single point of a slab, in VASP, 2 runs (6 atoms): 173 s each on 16 vCPUs (AMD EPYC).", "RPBE single point of a partly opened cut, in VASP (6 atoms): 279 s on 16 vCPUs (AMD EPYC).", "r²SCAN+rVV10 single point of the closed cell, in VASP (6 atoms): 622 s on 16 vCPUs (AMD EPYC).", "r²SCAN+rVV10 single point of a slab, in VASP, 2 runs (6 atoms): 357 to 396 s each on 16 vCPUs (AMD EPYC, Intel Xeon).", "r²SCAN+rVV10 single point of a partly opened cut, in VASP (6 atoms): 657 s on 16 vCPUs (AMD EPYC).", "a search of faces in a wider cell on the learned potential PET-MAD, 2 runs (12 to 24 atoms): 109 to 209 s each on 16 vCPUs (AMD EPYC).", "r²SCAN phonons and stiffness of the unstrained crystal, in VASP (32 atoms): 5,105 s on 32 vCPUs (AMD EPYC)."]}